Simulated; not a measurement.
{"formula": "MnSi4P4", "space_group": "P1", "property": "plasma frequency and Fermi velocity", "method": {"name": "r²SCAN", "program": "The DFT code and BoltzTraP2 26.3.1", "known_error": "In our tests on 28 metals, its plasma frequencies missed the measured ones by 13% in the median and were mostly too high, most of all in the magnets Fe and FeSn, at 1.7 and 2.6 times the measured."}, "notes": ["BoltzTraP2 interpolated the bands from 820 irreducible k-points. The sums over the Fermi surface are at 300 K, without spin–orbit coupling. The plasma frequency is Drude's, unscreened. All electrons are taken to have one mean free path λ, which isn't calculated. Correlations that make electrons heavier are left out.", "These are the figures of the magnetic order that is given, and can change much with that order.", "The remaining notes are on the crystal's structure and ground state.", "r²SCAN can give a metal moments that are too large, or that the real one lacks, and can choose the wrong order."], "structure": {"cell": {"a": 4.923, "b": 5.604, "c": 6.11, "alpha": 85.63, "beta": 68.17, "gamma": 70.49}, "sites": [["Mn", "1a", 0, 0, 0], ["Si", "1a", 0.2377, 0.3352, 0.4303], ["Si", "1a", 0.3497, 0.593, 0.8815], ["Si", "1a", 0.6796, 0.7691, 0.2158], ["Si", "1a", 0.8438, 0.966, 0.6919], ["P", "1a", 0.1593, 0.0081, 0.3102], ["P", "1a", 0.3332, 0.2175, 0.7633], ["P", "1a", 0.6282, 0.3987, 0.1169], ["P", "1a", 0.7643, 0.6363, 0.561]], "relaxed_in": "r²SCAN", "starting_structure": "a calculated one from the Alexandria database"}, "values": {"plasma_frequency_eV": 1.72, "rms_fermi_velocity_1e5_m_per_s": 3.23, "resistivity_times_mean_free_path_1e-16_ohm_m2": 58.4, "lowest_plasma_frequency_eV": 1.45, "highest_plasma_frequency_eV": 2.04, "resistivity_times_mean_free_path_along_best_axis_1e-16_ohm_m2": 42.5, "resistivity_times_mean_free_path_along_worst_axis_1e-16_ohm_m2": 82.8, "spin_polarisation_of_current_percent": -100}, "ground_state": {"method": "r²SCAN", "program": "dft", "energy_above_hull_meV_per_atom": 33, "magnetic_order": "ferromagnetic"}, "notes_on_the_results": {"notes": ["The plasma frequency is 2.04 eV at 13° from [1−10], 1.62 at 16° from [110] and 1.45 at 11° from the normal to the ab plane, with a root mean square of 1.72.", "The resistivity times λ is 42.5 × 10⁻¹⁶ Ω m² at 12° from [1−10], 63.7 at 19° from [110] and 82.8 at 8° from c, with a harmonic mean of 58.4.", "The mean plasma frequency is 0.00 eV for the majority spin and 1.72 eV for the minority spin, which add in squares. In these sums the two spins have 0.00 and 0.18 states per eV and atom. With one relaxation time, the current's spin polarisation is 100%, in favour of the minority spin."]}, "run_times": {"this_property": ["r²SCAN single point with band energies, 3 runs (9 atoms, 640 k-points, spin-polarised): from 65 s (bands at 282 k-points) to 72 s (bands at 820 k-points) on 16 vCPUs (AMD EPYC), summing to 3.4 min.", "BoltzTraP2, band interpolation and Boltzmann transport, 2 runs (9 atoms, 3 bands): 3 s (282 irreducible k-points) and 4 s (820 irreducible k-points) on 4 vCPUs (AMD EPYC).", "Together these used 54 vCPU-minutes."]}}